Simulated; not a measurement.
{"formula": "Y5SiBi4", "space_group": "I4/m", "property": "electric field gradients and quadrupole couplings", "method": {"name": "r²SCAN+rVV10", "program": "dft", "known_error": "In our tests on 74 crystals, 83 quadrupole couplings of various elements lay typically 10% from the measured ones, and within 25% four times in five, though small ones can be far off."}, "notes": ["The gradients are for atoms at rest. Vzz is the tensor's principal value of largest size. A coupling is the size of eQVzz/h, for the isotope's tabulated quadrupole moment Q (Stone, IAEA, INDC(NDS)-0833, 2021, and for Bi arXiv:2503.19488). A site's number counts its element's sites in the structure's order. The gradients are calculated with harder PAW data than usual, which can change the gradients at elements other than Bi by about a tenth.", "Spin–orbit coupling is left out, which can move the gradients at and beside Bi. In our tests it moved some heavy elements' by next to nothing, and Bi's in Bi₂Se₃ by over half."], "caution": "Some of these results are doubtful; see the notes after them.", "structure": {"cell": {"a": 9.802, "c": 6.213}, "sites": [["Y", "2a", 0, 0, 0], ["Y", "8h", 0.2175, 0.4029, 0], ["Si", "2b", 0, 0, 0.5], ["Bi", "8h", 0.0934, 0.6965, 0]], "relaxed_in": "r²SCAN+rVV10", "starting_structure": "a calculated one from the Alexandria database"}, "values": {"sites": {"Y1": {"Vzz_1e21_V_per_m2": -0.89, "asymmetry": 0.0}, "Y2": {"Vzz_1e21_V_per_m2": -1.49, "asymmetry": 0.42}, "Si": {"Vzz_1e21_V_per_m2": 1.41, "asymmetry": 0.0}, "Bi": {"Vzz_1e21_V_per_m2": 5.5, "asymmetry": 0.09, "Vzz_axis": "at right angles to c (towards a neighbouring Y)", "isotope": "209Bi", "quadrupole_coupling_size_MHz": 56.2, "highest_NQR_line_MHz": 9.35}}}, "ground_state": {"method": "r²SCAN+rVV10", "program": "dft", "energy_above_hull_meV_per_atom": 86, "magnetic_order": "none"}, "notes_on_the_results": {"notes": ["Among the atoms of Bi, Vzz lies along 2 different directions.", "By Löwdin's projections, Bi's p orbital along the axis of Vzz holds 1.30 electrons, and the two across it 1.31 each on average. These counts move charge from anions to cations, so they compare only between sites with like neighbours, and to about 0.03 electron. In our tests an imbalance of under 0.2 electron followed the gradient poorly.", "At Y1, Y2 and Si, a coarser mesh of k-points may change the gradient by up to a quarter, or by 0.04 × 10²¹ V/m² where it is small."]}, "run_times": {"this_property": ["r²SCAN+rVV10 single point with electric field gradients, 2 runs (10 atoms, 800 eV cutoff): 31 s (640 k-points) and 1.9 min (1,296 k-points) on 16 vCPUs (Intel Xeon).", "r²SCAN+rVV10 single point (10 atoms, 320 k-points): 8 s on 16 vCPUs (AMD EPYC).", "Together these used 40 vCPU-minutes."]}}